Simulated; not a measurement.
{"formula": "CrTiTe4", "space_group": "P2/m", "property": "altermagnetism and spin splitting", "method": {"name": "r²SCAN+rVV10", "program": "dft", "known_error": "Its classing of a given order agreed with a second analysis for all 137 antiferromagnets in our tests, so it is as sure as the calculated order and structure."}, "notes": ["These values belong to the calculated collinear order, which may well not be the real one, and another order would have others.", "The values leave out spin–orbit coupling.", "The remaining notes are on the crystal's structure and ground state.", "r²SCAN+rVV10 can give a metal moments that are too large, or that the real one lacks, and can choose the wrong order."], "structure": {"cell": {"a": 6.434, "b": 3.76, "c": 7.141, "beta": 107.63}, "sites": [["Cr", "1a", 0, 0, 0], ["Ti", "1e", 0.5, 0.5, 0], ["Te", "2m", 0.2465, 0, 0.7496], ["Te", "2n", 0.2438, 0.5, 0.2459]], "relaxed_in": "r²SCAN+rVV10", "starting_structure": "a calculated one from the Alexandria database"}, "values": {"is_altermagnet": false, "largest_spin_moment_within_a_sphere_μB": 2.98}, "ground_state": {"method": "r²SCAN+rVV10", "program": "dft", "energy_above_hull_meV_per_atom": 23, "magnetic_order": "antiferromagnetic"}, "notes_on_the_results": {"notes": ["In the calculated order, spins are parallel out to 3.76 Å, and opposed in all of the Cr–Cr pairs at 6.43 Å and in none at 7.14 Å. The real crystal's pattern can be another.", "It isn't an altermagnet, since a translation takes one spin's atoms to the other's, which makes the two spins' bands the same at every k-point. None of the orders that were searched is one.", "The remaining notes are on the crystal's structure and ground state.", "Another structure of this formula, one from Alexandria in space group C2/m, lies 9 meV per atom below the crystal."]}}